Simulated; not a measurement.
{"formula": "Hf(P2S6)2", "space_group": "I4_1/a", "property": "lattice thermal conductivity", "of": {"temperature_K": 600}, "method": {"name": "the phonons' Boltzmann equation with three-phonon, four-phonon and isotope scattering, and wave-like tunnelling between branches, on forces from r²SCAN", "program": "The DFT code, phono3py 4.13 and FourPhonon 1.3, with our own scripts for the force constants", "known_error": "In our tests near 300 K, some in PBEsol, crystals that were too anharmonic for this method or had imaginary modes came out at 0.3 to 4 times the measured value."}, "notes": ["The crystal is taken as perfectly ordered, and any mixing of its elements on one kind of site, as in a solid solution, would usually lower the conductivity, and greatly if their masses differ widely.", "An element's sites are numbered in the order in which the structure lists them.", "Wavevectors q are in the reciprocal axes of the conventional cell. After ≡ comes the shortest equivalent one.", "The values leave out spin–orbit coupling.", "The remaining notes are on the crystal's structure and ground state.", "The gap in r²SCAN is typically 20 to 30% too narrow, by our tests."], "caution": "Some of these results are doubtful; see the notes after them.", "values": {"conductivity_W_per_m_K": null}, "structure": {"origin_choice": 2, "cell": {"a": 12.894, "c": 9.678}, "sites": [["Hf", "4a", 0, 0.25, 0.125], ["P", "16f", 0.0063, 0.0696, 0.3786], ["S", "16f", 0.0717, 0.4232, 0.5732], ["S", "16f", 0.0724, 0.3638, 0.9037], ["S", "16f", 0.0881, 0.424, 0.2138]], "relaxed_in": "r²SCAN", "starting_structure": "a guess, made by putting other elements into another crystal's structure, and relaxing or resizing it with learned potentials"}, "ground_state": {"method": "r²SCAN", "program": "dft", "energy_above_hull_meV_per_atom": 7, "magnetic_order": "none"}, "notes_on_the_results": {"notes": ["The conductivity isn't settled, since at 600 K the calculated widths of its phonons are on average 8.7% of their frequencies, and we trust this perturbation theory only up to 8%. Without four-phonon scattering, whose calculated rates are unsure once they are so high, the mean width would be 4.4%. The fitted force constants give no imaginary phonon.", "The solution itself came to 0.47 W/(m K), as a mean over directions. That and the figures below may be far off, and count as no values. In our tests, crystals that were too anharmonic mostly came out at 0.4 to 0.9 times their measured conductivities, but CuI at 4 times. The force constants were fitted to the forces in 44 randomly displaced supercells, with Born charges found by perturbation theory with r²SCAN.", "By direction, the solution came to 0.40 W/(m K) in the plane of a and b, and 0.59 along c.", "The heat capacity is 1.67 MJ/(m³ K). In displacements as large as classical thermal motion's, the cubic forces are 22% of the harmonic ones. The strongest bonds set that figure, which says little of a loosely held atom. Over all the modes, most of which carry little heat, the phonons' widths are on average 8.7% of their frequencies, and would be 4.4% without four-phonon scattering. Four-phonon collisions make 39% of the scattering of those that carry the heat.", "Half of the heat is carried by phonons below 31 cm⁻¹, and nine tenths below 184, in a spectrum that reaches 629 and whose widest gap runs from 430 to 530. Half is carried by free paths of over 3.0 nm, in modes that hold 0.70% of the heat capacity. Half is carried by phonons that are faster than 1.6 km/s, and half by those that live longer than 1.5 ps. These medians follow whichever modes still carry the heat, so more scattering can raise them.", "By frequency, in steps of 50 cm⁻¹ from zero, the shares of the heat are 66, 16, 5, 4, 3 and 3%, with 4% above 300. By branch, counted from the lowest at each wavevector, the first 6 carry 25, 19, 12, 3, 7 and 3%, and the other 96 together 31%.", "These are the 8 modes with the largest shares of the heat on this mesh of 250 wavevectors, each with its number of equivalent wavevectors, its frequency, speed and lifetime, and their joint share: branch 1 at q = (1/5, 0, 0), ×4, 7 cm⁻¹, 1.7 km/s, 35 ps, 7.5%; branch 2 at q = (1/5, 0, 1/5), ×8, 18 cm⁻¹, 2.2 km/s, 5.2 ps, 4.2%; branch 3 at q = (1/5, 1/5, 0), ×4, 22 cm⁻¹, 2.9 km/s, 6.7 ps, 3.9%; branch 1 at q = (1/5, 0, 1/5), ×8, 14 cm⁻¹, 1.9 km/s, 5.5 ps, 3.4%; branch 3 at q = (1/5, 0, 0), ×4, 16 cm⁻¹, 3.1 km/s, 3.7 ps, 2.6%; branch 1 at q = (1/5, 1/5, 0), ×4, 10 cm⁻¹, 1.6 km/s, 14 ps, 2.6%; branch 2 at q = (1/5, 1/5, 1/5), ×8, 22 cm⁻¹, 2.2 km/s, 3.3 ps, 2.3%; branch 2 at q = (1/5, 0, 0), ×4, 9 cm⁻¹, 1.6 km/s, 11 ps, 2.2%. The modes nearest Γ also stand for the longer waves that the mesh misses, so their shares, and those of the lowest frequencies, depend on the mesh. The four-phonon rates are sampled at random, so the lifetime and share of a mode that is scattered mostly that way can be far off.", "It would be 36% higher without four-phonon scattering, the same with one isotope of each element, and the same by relaxation times, which treat every collision as resisting the flow. Tunnelling between modes gives 63% of it, or 0.29 W/(m K), which is left out of the shares of the heat above. Our own correction for the longest sound waves, which phono3py's mesh samples poorly, gives 5% of the conductivity. In grains of 100 nm, whose walls scatter every phonon, it is 0.45 W/(m K), or 96% as much. That includes 0.29 W/(m K) of tunnelling, which was calculated again with the walls' scattering added to the modes' widths. Of the heat in those grains, tunnelling aside, half is carried below 36 cm⁻¹ and nine tenths below 190, and the lowest three branches carry 52%. With tunnelling, the conductivity within such a grain is 0.39 W/(m K) along a, 0.39 along b and 0.58 along c. Tunnelling isn't calculated again for the mean values without four-phonon scattering and with one isotope of each element, but is held at 0.29 W/(m K).", "By the fitted force constants, the lowest optical mode at Γ is 40 cm⁻¹, moving the atoms mostly perpendicular to c, with 76% of its kinetic energy on S (46% on S2 and 21% on S1) and 17% on Hf; and the lowest mode of the waves that double the cell, at the zone-boundary point q = (0, 0, 1) ≡ (1, 0, 0), is 20 cm⁻¹, with 77% of its kinetic energy on S (44% on S2 and 23% on S1) and 14% on Hf. Under 40 cm⁻¹ the fit can be off by tens of cm⁻¹, and can hide a weak instability. A mode can be low because its atoms are heavy, so these shares needn't show which atom is held most loosely.", "At 600 K its phonons are strongly damped. Heat then also shifts their frequencies, which is left out, and can change the value by a third or more.", "A separate calculation of its harmonic spectrum, by frozen waves, found no imaginary mode at its own wavevectors."]}, "run_times": {"this_property": ["Drawing of randomly displaced supercells: 3 s on 4 vCPUs (Intel Xeon).", "r²SCAN single point, 48 runs: from 11 s (136 atoms, 2 k-points) to 3.0 min (170 atoms, 2×2×2 k-mesh) on 16 vCPUs, summing to 30 min.", "r²SCAN DFPT permittivity and Born charges with their ground state (34 atoms, 3×3×3 k-mesh, further k-points of its own for the field's response): 1.8 min on 16 vCPUs (Intel Xeon).", "phono3py and FourPhonon, phonon Boltzmann transport with three-phonon scattering and randomly sampled four-phonon processes, after a fit of force constants to given forces (34 atoms, 250 three-phonon q-points): 6.5 min on 16 vCPUs (AMD EPYC).", "Together these used 10 vCPU-hours."]}}